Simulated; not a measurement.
{"formula": "Hf3Zr3NiSn2", "space_group": "P-62m", "property": "Mössbauer parameters", "of": {"nucleus": "119Sn"}, "method": {"name": "r²SCAN", "program": "dft", "known_error": "In our tests its isomer shifts missed 27 measured ones by 0.12 mm/s on average, and its splittings were typically a quarter off, and too large for tin(II)."}, "notes": ["The parameters are for atoms at rest. Velocities are for the γ ray of 23.87 keV. The splitting has the sign of eQVzz, for the excited level's tabulated quadrupole moment Q of −132 mb (Stone, IAEA, INDC(NDS)-0833, 2021).", "The isomer shift is against CaSnO₃ or SnO₂, from the density at the nucleus by a straight line that is fitted to the measured shifts of 27 sites. How well it ranks similar crystals hasn't been tested.", "Spin–orbit coupling is left out, which can move the gradients at and beside Hf and Sn. In our tests it moved some heavy elements' by next to nothing, and Bi's in Bi₂Se₃ by over half."], "structure": {"cell": {"a": 7.861, "c": 3.551}, "sites": [["Hf", "3f", 0.2395, 0, 0], ["Zr", "3g", 0.6028, 0, 0.5], ["Ni", "1b", 0, 0, 0.5], ["Sn", "2c", "1/3", "2/3", 0]], "relaxed_in": "r²SCAN", "starting_structure": "a guess, made by putting other elements into another crystal's structure, and relaxing or resizing it with learned potentials"}, "values": {"sites": {"Sn": {"isomer_shift_mm_per_s": 1.69, "quadrupole_splitting_mm_per_s": -1.02, "Vzz_1e21_V_per_m2": 12.3, "asymmetry": 0, "Vzz_axis": "along c"}}}, "ground_state": {"method": "r²SCAN", "program": "dft", "energy_above_hull_meV_per_atom": 0, "magnetic_order": "none"}, "notes_on_the_results": {"notes": ["By Löwdin's projections, Sn's valence shell holds 1.32 s and 3.18 p electrons, of which the p orbital along the axis of Vzz holds 0.95 electrons, and the two across it 1.12 each on average. These counts move charge from anions to cations, so they compare only between sites with like neighbours, and to about 0.03 electron. In our tests an imbalance of under 0.2 electron followed the gradient poorly. In a few test crystals an s electron was worth about +3.6 mm/s of shift, and a p electron −0.4."]}, "run_times": {"this_property": ["r²SCAN single point with electric field gradients (9 atoms, 2,783 k-points): 42 s on 16 vCPUs (AMD EPYC).", "r²SCAN single point with electric field gradients (9 atoms, 1,152 k-points): 56 s on 4 vCPUs (AMD EPYC).", "r²SCAN single point (9 atoms, 686 k-points): 65 s on 4 vCPUs (AMD EPYC).", "Together these used 19 vCPU-minutes."]}}